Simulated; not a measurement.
{"formula": "FeSi2", "space_group": "C2/m", "property": "magnetic ground state among collinear orders", "method": {"name": "r²SCAN", "program": "dft", "known_error": "On metals of V to Ni other than oxides and halides in our tests, it told rightly whether a magnet has a net moment or is an antiferromagnet in 82 of 96, made strong magnets' net moments 14% too large on average, and gave moments to 13 of 22 that have no magnetic order. Its competing phases and elements may have used any of our builds. Put on one zero, their energies agreed within 0.13 meV per atom in nine of ten, but about one magnetic run in fifty ended in another state."}, "notes": ["The moments are spins alone, and a site's is that within a sphere whose radius is about 0.4 of its atom's shortest bond.", "The polarisation is averaged over about 0.1 eV.", "Moments that are too large can reverse the polarisation's sign, as they do in iron.", "r²SCAN puts the magnetic metals Cr, Fe and Co too low in energy beside many of their compounds, so one that has been made can seem unstable, most of all where that element is among its competing phases.", "In our tests r²SCAN made most magnetic metals' net moments too large, a few by over half. A weak moment can be several times too large, and even a large one may not be real."], "caution": "Some of these results are doubtful; see the notes after them.", "structure": {"cell": {"a": 8.35, "b": 2.814, "c": 7.014, "beta": 118.8}, "sites": [["Fe", "4i", 0.1512, 0, 0.1966], ["Si", "4i", 0.1491, 0, 0.5402], ["Si", "4i", 0.3957, 0, 0.1022]], "relaxed_in": "r²SCAN", "starting_structure": "a calculated one from the Alexandria database"}, "values": {"magnetic_order": "ferromagnetic", "kind_of_order_is_decided_in_this_method": false, "net_moment_μB_per_formula_unit": 0.1, "magnetisation_T": 0.031, "site_moments_μB": {"Fe": 0.13}, "spin_polarisation_at_fermi_level_percent": 51, "list_of_orders": [{"order": "parallel spins", "energy_meV_per_magnetic_atom": 0}, {"order": "no moments", "energy_meV_per_magnetic_atom": 2.3}]}, "ground_state": {"method": "r²SCAN", "program": "dft", "energy_above_hull_meV_per_atom": 136}, "notes_on_the_results": {"notes": ["By their coarse meshes of k-points, the list's energies can be several meV off.", "The crystal lies 136 meV per atom above another structure of this formula, a measured one (COD 2106045) in space group Cmce.", "The magnetic order is undecided, since the lowest states are too close to rank with confidence. The values are for one of them. DFT often gives a metal weak moments that the real one lacks, so this one's may not be real.", "No state is clearly lower than this one, of those found from 18 collinear starts. The list's distances and energies, per Fe, are from rougher runs with fewer k-points, on the structure relaxed from parallel spins. With the two compared states relaxed and with the full k-points, the best other state lies 0.6 meV per Fe higher. One rougher run, whose opposed spins are slight within the atomic spheres, ended 1.0 meV per Fe above parallel spins, and isn't counted among the other states."]}}